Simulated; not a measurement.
{"formula": "LaNiPtGa2", "space_group": "P4/nmm", "property": "relaxed structure and formation energy", "method": {"name": "r²SCAN", "program": "dft", "known_error": "On alloys and other crystals with few anions or none in our tests, it missed measured formation enthalpies by 0.05 eV per atom and volumes by 1.5% on average. Its competing phases and elements may have used any of our builds. Put on one zero, their energies agreed within 0.13 meV per atom in nine of ten, but about one magnetic run in fifty ended in another state."}, "notes": ["A learned potential took the relaxation's first steps, and DFT finished it. No distortion of lower symmetry was looked for, except any that an order of spins or orbitals brings, so the crystal may be unstable against one.", "The values with spin–orbit coupling rest on a further run, with no atom moved. All the others leave it out.", "The hull is built from a list of measured and predicted phases of these elements, in the same method. Most of those were relaxed by a learned potential and then loosely by DFT, which in a few left the potential's cell as it was.", "In our tests the cohesive energies of 22 transition metals missed by 0.4 eV per atom on average, and a compound carries its elements' errors in proportion.", "The states at the Fermi level are averaged over about 0.1 eV.", "A label such as Ga1 counts that element's sites, in the structure's order.", "The formation energy is relative to double hcp La, ferromagnetic fcc Ni, fcc Pt and α-Ga."], "values": {"formation_energy_eV_per_atom": -0.806, "energy_above_hull_meV_per_atom": 43, "cohesive_energy_eV_per_atom": 4.79, "band_gap_eV": 0.0, "states_at_fermi_level_per_eV_per_atom": 0.57, "unenhanced_sommerfeld_coefficient_mJ_per_K2_per_mol_of_atoms": 1.34, "density_g_per_cm3": 9.74, "volume_Å3_per_atom": 18.14, "magnetic_order": "none", "formation_energy_with_spin_orbit_eV_per_atom": -0.798, "band_gap_with_spin_orbit_eV": 0.0, "states_at_fermi_level_with_spin_orbit_per_eV_per_atom": 0.56, "dimensions_of_bonding": 3, "is_polar": false, "nearest_neighbours_Å": {"Ni–Ga": 2.41, "Pt–Ga": 2.56, "La–Ni": 3.17}, "neighbours": {"La": "4 Ni at 3.17 Å, 8 Ga (4 at 3.21 and 4 at 3.23 Å) and 4 Pt at 3.44 Å", "Ni": "5 Ga (1 at 2.41 and 4 at 2.46 Å) and 4 La at 3.17 Å", "Pt": "4 Ga at 2.56 Å, 4 Pt at 2.96 Å and 4 La at 3.44 Å [distorted cuboctahedron]", "Ga1": "4 Ni at 2.46 Å, 4 Ga at 2.96 Å and 4 La at 3.23 Å [distorted cuboctahedron]", "Ga2": "1 Ni at 2.41 Å, 4 Pt at 2.56 Å and 4 La at 3.21 Å"}, "shortest_distances_of_other_pairs_Å": {"Ni–Ni": 3.94}, "lowest_mixture_of_other_formulas": [{"formula": "La3Pt4Ga4", "space_group": "Immm", "share_of_atoms": 0.55, "formation_energy_eV_per_atom": -1.119, "structure_is_by_analogy": true}, {"formula": "LaNi2Ga3", "space_group": "Cmcm", "share_of_atoms": 0.281, "formation_energy_eV_per_atom": -0.612, "structure_is_by_analogy": true}, {"formula": "Ni5Ga3", "space_group": "Cmmm", "share_of_atoms": 0.15, "formation_energy_eV_per_atom": -0.359, "structure_is_from": "the Materials Project"}, {"formula": "LaNi4Ga", "space_group": "Cmmm", "share_of_atoms": 0.019, "formation_energy_eV_per_atom": -0.408, "structure_is_by_analogy": true}], "energy_above_that_mixture_meV_per_atom": 43}, "structure": {"origin_choice": 2, "cell": {"a": 4.181, "c": 10.377}, "sites": [["La", "2c", 0.25, 0.25, 0.263], ["Ni", "2c", 0.25, 0.25, 0.6258], ["Pt", "2a", 0.75, 0.25, 0], ["Ga", "2b", 0.75, 0.25, 0.5], ["Ga", "2c", 0.25, 0.25, 0.858]], "relaxed_in": "r²SCAN", "before_relaxation": {"source": "a calculated one from the Open Quantum Materials Database", "space_group": "P4/nmm", "origin_choice": 2, "cell": {"a": 4.273, "c": 10.066}, "sites": [["La", "2c", 0.25, 0.25, 0.2572], ["Ni", "2c", 0.25, 0.25, 0.6208], ["Pt", "2a", 0.75, 0.25, 0], ["Ga", "2b", 0.75, 0.25, 0.5], ["Ga", "2c", 0.25, 0.25, 0.8568]]}}, "notes_on_the_results": {"notes": ["Another structure of this formula, one from OQMD in space group P4/nmm too but with its atoms arranged differently, lies 34 meV per atom below the crystal. That structure has a formation energy of −0.840 eV per atom and 18.5 Å³ per atom, and is listed with 10 atoms in its primitive cell. On its own mesh of k-points, that structure's gap is zero in r²SCAN.", "No lower state came from starting with parallel or opposed spins."]}, "run_times": {"relaxation_and_ground_state": ["The learned potential PET-OMat, first guess at the structure, which DFT may not use (10 atoms): 9 s on 4 vCPUs (AMD EPYC).", "r²SCAN single point, 8 runs (10 atoms): from 11 s (196 k-points, light settings) to 35 s (196 k-points, spin-polarised, light settings) on 4 vCPUs (Intel Xeon), summing to 2.8 min.", "r²SCAN single point, 4 runs (20 atoms, spin-polarised, light settings): from 16 s (98 k-points) to 56 s (108 k-points) on 16 vCPUs (Intel Xeon), summing to 2.1 min.", "r²SCAN relaxation (10 atoms, 200 k-points, 5 steps): 30 s on 4 vCPUs (Intel Xeon).", "r²SCAN single point with band energies (10 atoms, 256 k-points, bands at 126 k-points): 14 s on 16 vCPUs (Intel Xeon).", "r²SCAN single point with density of states (10 atoms, 147 k-points, 1,176-point k-mesh for the density of states): 31 s on 4 vCPUs (Intel Xeon).", "r²SCAN+SOC single point with density of states (10 atoms, 147 k-points, 1,176-point k-mesh for the density of states): 51 s on 16 vCPUs (Intel Xeon).", "Together these used 66 vCPU-minutes."]}}